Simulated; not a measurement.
{"formula": "MgAu2Zn2Ga2", "space_group": "C2/m", "property": "plasma frequency and Fermi velocity", "method": {"name": "r²SCAN", "program": "The DFT code and BoltzTraP2 26.3.1", "known_error": "In our tests on 28 metals, its plasma frequencies missed the measured ones by 13% in the median and were mostly too high, most of all in the magnets Fe and FeSn, at 1.7 and 2.6 times the measured."}, "notes": ["BoltzTraP2 interpolated the bands from 457 irreducible k-points. The sums over the Fermi surface are at 300 K, without spin–orbit coupling. The plasma frequency is Drude's, unscreened. All electrons are taken to have one mean free path λ, which isn't calculated. Correlations that make electrons heavier are left out."], "values": {"plasma_frequency_eV": 7.28, "rms_fermi_velocity_1e5_m_per_s": 12.7, "resistivity_times_mean_free_path_1e-16_ohm_m2": 12.2, "lowest_plasma_frequency_eV": 6.67, "highest_plasma_frequency_eV": 7.57, "resistivity_times_mean_free_path_along_best_axis_1e-16_ohm_m2": 11.3, "resistivity_times_mean_free_path_along_worst_axis_1e-16_ohm_m2": 14.1}, "structure": {"cell": {"a": 7.596, "b": 4.389, "c": 7.646, "beta": 108.96}, "sites": [["Mg", "2a", 0, 0, 0], ["Au", "4i", 0.2545, 0, 0.7615], ["Zn", "4i", 0.1325, 0, 0.4], ["Ga", "4i", 0.3984, 0, 0.1966]], "relaxed_in": "r²SCAN", "starting_structure": "a calculated one from the Alexandria database"}, "ground_state": {"method": "r²SCAN", "program": "dft", "energy_above_hull_meV_per_atom": 66, "magnetic_order": "none"}, "notes_on_the_results": {"notes": ["The plasma frequency is 7.57 eV along b, 7.55 along a and 6.67 normal to the ab plane, with a root mean square of 7.28. On their own k-mesh, these sums have 0.22 states per eV and atom at the Fermi level.", "The resistivity times λ is 11.3 × 10⁻¹⁶ Ω m² along b, 11.4 along a and 14.1 normal to the ab plane, with a harmonic mean of 12.2.", "The remaining notes are on the crystal's structure and ground state.", "The crystal's structure is within 0.1 Å of space group R-3m."]}, "run_times": {"this_property": ["r²SCAN single point with band energies, 3 runs (7 atoms, 405 k-points): from 9 s (bands at 182 k-points) to 13 s (bands at 457 k-points) on 16 vCPUs (AMD EPYC), summing to 32 s.", "BoltzTraP2, band interpolation and Boltzmann transport, 2 runs (7 atoms, 6 bands): 11 s (182 irreducible k-points) and 12 s (457 irreducible k-points) on 4 vCPUs (AMD EPYC).", "Together these used 10 vCPU-minutes."]}}